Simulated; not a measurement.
{"material": "amorphous Si₆₄Mg₃₆ oxide", "nominal_atomic_percent": {"Mg": 13.64, "O": 62.12, "Si": 24.24}, "how_its_cells_were_made": "The learned potential PET-MAD-S 1.6 cooled 6 melts of about 99 atoms (starting temperature 3400 to 4200 K) at 75 to 92 K/ps, with its pressure corrected to DFT's, to 45% of their starting temperature, and then to 300 K in a few ps. VASP, in r²SCAN+rVV10 without spin, then relaxed each glass's atoms and volume at 0 K. Springs kept the hot anions from pairing. So fast a quench leaves more disorder than a real glass has, and the composition may really crystallise or unmix.", "cell": "Number 6 of 6. One cell's values scatter about the glass's.", "atoms_in_the_cell": {"Mg": 13, "O": 61, "Si": 24}, "structure": {"method": "A learned potential's quench, last relaxed in r²SCAN+rVV10 by our DFT code.", "cubic_cell_side_angstrom": 11.122, "positions_angstrom": {"Mg": [[10.1, 1.28, 6.53], [10.0, 7.18, 7.07], [7.21, 3.94, 0.33], [10.83, 7.77, 10.56], [0.55, 5.14, 2.16], [4.15, 11.0, 0.55], [3.38, 9.46, 6.88], [2.16, 0.9, 5.74], [5.15, 10.86, 8.98], [7.48, 2.53, 8.43], [10.75, 5.42, 4.89], [2.99, 11.0, 3.13], [9.41, 10.72, 9.54]], "O": [[8.23, 1.18, 9.9], [2.56, 6.82, 7.89], [0.79, 1.03, 0.18], [3.8, 9.29, 8.83], [1.06, 9.0, 8.86], [8.24, 1.17, 4.11], [2.17, 3.39, 4.03], [8.74, 4.81, 0.93], [7.28, 3.53, 4.37], [7.84, 8.28, 4.72], [2.85, 8.05, 3.13], [3.94, 0.11, 4.77], [2.23, 5.04, 9.91], [6.01, 5.6, 0.11], [2.82, 5.1, 5.97], [5.3, 8.57, 4.05], [3.92, 0.92, 10.12], [8.11, 0.81, 1.4], [6.52, 10.42, 5.39], [1.73, 3.46, 0.83], [6.95, 4.28, 9.34], [9.88, 10.67, 3.08], [8.12, 9.33, 9.4], [4.62, 5.9, 9.1], [0.6, 1.91, 2.6], [9.12, 6.22, 5.46], [6.1, 10.81, 10.89], [8.55, 7.46, 0.21], [7.27, 10.08, 2.93], [4.15, 3.46, 10.49], [3.2, 2.45, 6.23], [10.68, 8.9, 6.68], [4.23, 9.86, 2.05], [5.02, 7.25, 1.86], [1.05, 10.15, 1.91], [2.64, 7.5, 10.33], [6.21, 2.21, 0.14], [3.53, 5.26, 1.1], [2.22, 7.7, 5.59], [10.78, 6.48, 1.01], [3.01, 1.2, 1.67], [6.66, 6.01, 4.4], [10.57, 0.05, 7.99], [0.29, 2.04, 5.36], [8.75, 6.66, 2.81], [10.77, 4.02, 3.59], [5.97, 1.72, 5.59], [1.33, 10.99, 4.22], [1.77, 10.52, 6.92], [10.69, 9.79, 10.85], [4.68, 4.12, 4.61], [5.83, 4.64, 2.36], [4.76, 10.83, 7.12], [0.31, 8.63, 3.84], [0.4, 5.96, 6.6], [9.67, 7.2, 9.04], [1.07, 6.19, 3.73], [8.36, 2.21, 6.57], [6.99, 6.96, 9.16], [5.73, 1.85, 8.69], [2.29, 10.02, 10.9]], "Si": [[2.49, 9.0, 9.65], [8.39, 0.14, 2.86], [1.94, 6.32, 6.49], [7.47, 2.14, 5.18], [6.08, 4.55, 4.0], [6.72, 9.32, 4.26], [3.07, 6.29, 9.3], [1.6, 1.87, 1.33], [3.24, 3.69, 5.27], [9.15, 6.31, 1.24], [5.24, 0.28, 5.71], [4.36, 8.44, 2.74], [2.91, 4.23, 0.0], [8.29, 7.79, 9.7], [5.06, 5.73, 1.41], [0.42, 9.89, 7.54], [1.59, 7.66, 4.05], [7.2, 0.83, 0.01], [0.83, 10.53, 0.36], [4.95, 2.13, 10.05], [0.63, 2.8, 3.97], [8.12, 6.74, 4.32], [6.16, 5.66, 9.58], [0.28, 10.18, 3.35]]}}, "density": {"method": "The volume that VASP's r²SCAN+rVV10 gave after the learned potential's quench.", "known_error": "It was 4% from the measured density (root mean square) in 45 oxide glasses and dense films.", "g_per_cm3": 2.37}, "thermal_conductivity": {"method": "Calculated by the harmonic theory of Allen and Feldman, in r²SCAN+rVV10 without spin, by our plane-wave PAW DFT code. That relaxed the cell's atoms again at its volume, to 0.003 eV/Å, and found its force constants by perturbation theory, at 500 eV and Γ. They were interpolated to 4×4×4 wavevectors, with the long-ranged forces of the Born charges. A mode's diffusivity sums its couplings to the others by the heat flux, and we gave that sum's delta function a Gaussian's standard deviation of 1.5 meV, which is four spacings of the lower half of the modes. The modes have Bose–Einstein statistics, and the structure is frozen at every temperature. Anharmonicity, the long free paths of sound waves, any electrons' heat and a film's interfaces are left out.", "known_error": "It usually reads low, and it failed its check on films. For about 55 bulk oxide glasses at room temperature, it gave a median 0.8 of the measured value, and 0.65 to 1.1 for eight in ten. About a quarter of those were measured as diffusivities, which we multiplied by our own heat capacities. For 19 oxide and nitride films the median was 0.8 too, but that range was 0.5 to 1.6, and it predicted the changes between one laboratory's films no better than assuming none. In–Zn and In–Ga–Zn oxides read 0.45 to 0.75, and no oxide of Hf or Zr could be checked. Other temperatures are nearly unchecked, and the cold values can be much lower still, as Si₃N₄'s was at 100 K.", "at_300_k_w_per_m_k": 0.918, "along_x_y_and_z_at_300_k_w_per_m_k": [0.869, 0.984, 0.901], "by_temperature_w_per_m_k": {"100 K": 0.454, "150 K": 0.637, "200 K": 0.763, "250 K": 0.853, "300 K": 0.918, "400 K": 1.0, "500 K": 1.06, "600 K": 1.09}}, "dielectric_response": {"method": "Perturbation theory in r²SCAN+rVV10 by our DFT code, on a shifted 2×2×2 mesh, with the ions' part from the harmonic modes at Γ. One soft mode can dominate that part in a cell.", "known_error": "These weren't themselves checked against measurements. In 356 oxide cells both constants were a median 2% above those of a method in VASP, whose static constant erred by about 25% against measured oxides. That one was 1.6 to 1.8 times too high for five of nine films with much La or Zr, and only 0.4 to 0.6 of the four highest measured constants, those of Nb₂O₅, SrTa₂O₆, LaLuO₃ and a bismuth borate.", "electronic_dielectric_constant": 2.29, "static_dielectric_constant": 5.73, "mean_born_charges_e": {"Mg": 1.96, "O": -1.64, "Si": 3.09}}, "run_times": ["r²SCAN+rVV10 relaxation, perturbation theory with a field and Allen–Feldman sums in our DFT code (98 atoms): 354 s on 16 vCPUs (AMD EPYC)."]}